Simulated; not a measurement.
{"material": "amorphous SiO₂/largely crystalline HfO₂ with an oxide layer of 75% Tb and 25% Ca", "family": "dipole layers between amorphous silica and largely crystalline hafnia", "design": {"dopant": "Tb", "codopant": "Ca", "share": 25}, "added_cations_1e14_per_cm2": {"Ca": 1.81, "Tb": 5.44}, "method": "Learned potentials made this structure. NEP89 quenched the two films, and PET-MAD relaxed them, and then, with every mass set to 25 u, melted the middle of the stack at 5000 K, held it at 3200 K for 4.5 ps, cooled it to 1400 K in 9 ps and then to 100 K, and relaxed it. r²SCAN in our DFT code at 500 eV (PAW, Γ point, dipole correction) then relaxed it for up to 12 steps, towards 0.12 eV/Å. Atoms tagged 0 stayed where the potentials put them, and those tagged 2 moved as one body. The undoped stacks' and crystalline oxides' values were calculated beforehand in our DFT code, with the same PAW files. A threshold shift is the vacuum step of a blank, which is the same stack with a layer of HfO₂, less this stack's. The learned potential is poor for open 4f shells, so it melted Y in place of Tb, and only the DFT relaxation tells the two apart. There Tb is trivalent, with its 4f electrons held in the core, so their levels are left out of the gap.", "check_against_measurements": "This method missed its check: for six elements, differences between mean shifts were 0.32 V off, where 0.25 was allowed and predicting no change gives 0.44. That supports a large change's direction, and not its size. The other quantities are unchecked. No measured shift was compared for Ca. No measured shift was compared for Tb.", "limits": "There is no silicon channel, gate metal or fixed charge, and the layer was put at the interface by hand. The potentials have no explicit long-range electrostatics. PET-MAD's energies favour large dipoles more than r²SCAN's do, so it probably exaggerates differences between layers. The slab's free faces can set its gap. The melt's height is fixed by an assumed volume for each oxide, which the added thickness mostly repeats.", "note": "This is one small glass. Its step scatters from glass to glass by 0.6 to 1.2 V, depending on the layer, so only the mean of many is a prediction. A state's shares are as our DFT code divides it among the atoms, and another division would give other shares.", "caution": "Some of these results are doubtful; see the notes after them.", "zero_of_the_shifts": "The blank only adds HfO₂ to HfO₂, which should shift nothing, yet its vacuum step lies 0.26 ± 0.05 V from that of the stack with no layer, for an unknown cause. So the zero of these shifts is unsure by about that much, and those from the blank were mostly more negative than the measured ones.", "threshold_shift_of_all_cells_V": {"mean": -0.544, "standard_error": 0.074, "cells": 127, "mean_from_the_stack_with_no_layer": -0.282}, "r2SCAN": {"vacuum_step_hafnia_less_silica_eV": -1.806, "slab_gap_eV": 3.682, "highest_filled_state_shares": {"O": 0.94, "Si": 0.04, "Hf": 0.0, "Tb": 0.01, "Ca": 0.0}, "lowest_empty_state_shares": {"O": 0.39, "Si": 0.0, "Hf": 0.6, "Tb": 0.0, "Ca": 0.0}, "threshold_shift_V": 0.257, "largest_force_left_eV_per_angstrom": 0.094, "dopants": {"Ca": {"effective_coordination_number": 4.48, "oxygen_bond_angstrom": 2.304, "share_of_its_oxygens_on_Si": 0.89, "share_of_its_oxygens_on_Hf": 0.22}, "Tb": {"effective_coordination_number": 5.47, "oxygen_bond_angstrom": 2.284, "share_of_its_oxygens_on_Si": 0.36, "share_of_its_oxygens_on_Hf": 0.64}}, "Si_O_Si_bridges": 41, "oxygens_on_one_Si": 14, "O_O_bonds": 0}, "structure_from_the_learned_potentials": {"cell_angstrom": [10.5, 10.5, 29.0], "elements": "O O Si O O O O O O O Si O O O Si Si O O Si Si O O Si Si O O Si O Si Si O Si Si Si Si Si O Si Si O Si O Si O O O O O Si O O O O O O Si O O O O O O O Si O O Si O O O O O Hf O O Hf O O O O O Hf Hf Hf O Hf O O O O Hf O O O Hf O O Hf Hf O O O O O O O Hf O O O Hf Hf Hf O O O O O O O O Hf O O O Hf Hf Hf O Hf O Hf O O Hf O O O O Hf Hf Hf O O O O Tb Ca Tb O O O O O Tb O Ca Tb O O O Tb Tb", "tags": "0101110100101101000010010111110001110000000001010000111101111101111110002112122122111122222122111122112112122111211221212211211212222112112212211111111111111111111", "positions_angstrom": [[8.918, 8.432, 8.368], [2.877, 0.468, 12.183], [9.775, 1.052, 7.134], [7.053, 10.006, 10.65], [9.396, 9.002, 10.861], [5.134, 1.127, 11.019], [4.837, 8.443, 7.966], [7.368, 5.989, 14.196], [6.283, 1.078, 8.582], [0.777, 1.049, 6.547], [4.587, 9.052, 14.06], [5.702, 6.305, 5.537], [1.281, 10.01, 9.616], [4.919, 6.563, 9.946], [7.134, 6.383, 6.41], [8.112, 9.456, 11.754], [3.78, 4.45, 5.282], [2.109, 9.531, 5.422], [1.842, 8.138, 6.263], [5.511, 2.351, 7.936], [7.639, 8.244, 12.694], [2.535, 3.349, 7.236], [4.111, 5.93, 5.933], [7.956, 3.731, 10.405], [6.579, 3.515, 7.713], [5.783, 8.065, 14.497], [0.65, 0.94, 9.811], [2.435, 6.652, 11.578], [6.659, 7.19, 13.439], [9.307, 7.706, 9.79], [4.159, 5.885, 7.557], [8.142, 3.76, 7.435], [2.794, 3.078, 8.805], [0.094, 1.848, 15.55], [2.591, 5.134, 11.003], [10.209, 0.506, 12.692], [8.94, 2.442, 6.834], [2.239, 0.499, 6.12], [9.228, 8.556, 6.777], [8.087, 7.658, 6.008], [5.133, 6.892, 8.4], [8.111, 5.044, 6.41], [3.501, 2.99, 5.971], [4.367, 2.756, 9.005], [4.866, 2.257, 6.462], [0.132, 1.26, 11.319], [2.849, 6.98, 5.614], [5.666, 6.479, 12.374], [3.508, 9.333, 8.295], [3.264, 0.193, 7.401], [6.653, 6.576, 7.952], [2.259, 8.384, 7.832], [8.402, 6.619, 10.51], [0.316, 7.115, 10.039], [0.152, 1.464, 13.945], [4.152, 10.382, 11.389], [0.204, 7.961, 6.32], [2.487, 4.555, 9.495], [7.549, 2.154, 10.503], [1.388, 2.432, 19.332], [4.876, 9.385, 12.455], [0.714, 3.303, 15.787], [8.663, 4.085, 8.946], [6.545, 0.969, 10.191], [3.738, 9.571, 9.969], [6.542, 4.523, 10.611], [5.428, 5.54, 11.103], [1.812, 2.053, 9.519], [8.97, 3.945, 11.593], [9.102, 10.183, 6.525], [2.8, 1.732, 5.189], [9.939, 0.973, 8.754], [10.448, 7.968, 23.384], [5.587, 2.536, 19.015], [8.717, 2.69, 19.207], [6.948, 2.72, 23.387], [3.256, 4.138, 14.38], [1.701, 4.013, 23.758], [3.448, 1.245, 21.997], [3.375, 4.908, 18.038], [10.447, 9.22, 21.801], [3.448, 2.719, 23.385], [1.865, 0.903, 18.068], [10.311, 9.129, 19.736], [8.674, 10.467, 20.097], [3.957, 4.02, 16.204], [8.698, 1.574, 23.811], [3.448, 6.496, 21.999], [6.949, 6.495, 21.998], [8.697, 9.263, 23.759], [8.699, 5.383, 22.286], [9.23, 1.461, 16.327], [10.449, 6.497, 21.995], [1.697, 1.572, 23.809], [8.689, 0.985, 18.166], [1.66, 6.026, 16.176], [0.537, 9.622, 12.906], [8.677, 6.512, 18.493], [3.448, 7.969, 23.386], [5.198, 1.573, 23.81], [1.739, 10.107, 20.049], [0.155, 7.527, 18.552], [10.448, 1.246, 21.998], [10.437, 10.475, 18.23], [1.263, 0.823, 16.151], [5.199, 6.823, 23.811], [1.703, 6.185, 18.17], [6.947, 9.218, 21.802], [10.447, 3.97, 21.804], [3.061, 7.57, 18.612], [6.891, 9.098, 19.628], [7.123, 4.947, 15.886], [6.95, 7.968, 23.386], [8.745, 5.146, 20.144], [0.203, 5.915, 13.912], [5.194, 4.014, 23.759], [8.695, 4.015, 23.761], [5.125, 5.658, 16.199], [6.948, 1.246, 21.999], [7.02, 7.666, 18.138], [8.701, 6.822, 23.811], [5.198, 0.132, 22.286], [8.638, 7.971, 19.985], [3.526, 10.301, 18.029], [3.448, 3.969, 21.801], [10.46, 3.855, 19.68], [6.912, 3.799, 19.666], [1.697, 0.133, 22.283], [5.264, 5.008, 20.131], [5.198, 5.383, 22.286], [5.198, 9.263, 23.759], [8.697, 0.134, 22.286], [6.948, 3.968, 21.803], [5.231, 10.422, 20.2], [3.667, 9.176, 19.726], [1.696, 9.264, 23.757], [6.968, 0.023, 17.981], [8.654, 3.889, 15.369], [3.448, 9.218, 21.801], [10.448, 2.719, 23.387], [10.22, 5.081, 15.688], [1.697, 5.383, 22.286], [1.697, 6.823, 23.811], [3.324, 2.314, 17.391], [5.698, 3.06, 16.049], [7.101, 5.004, 18.068], [3.575, 3.429, 19.585], [3.009, 2.752, 12.595], [5.138, 6.434, 18.35], [1.576, 5.132, 20.081], [3.144, 8.251, 14.082], [4.439, 10.364, 15.02], [1.543, 4.338, 11.937], [8.73, 6.268, 16.474], [2.386, 6.135, 13.989], [4.103, 4.621, 11.501], [2.093, 10.221, 14.398], [5.169, 1.061, 17.02], [8.617, 0.19, 12.689], [5.25, 7.938, 19.942], [10.396, 4.948, 18.007], [1.47, 8.637, 11.133], [10.047, 5.651, 11.787]]}, "structure_after_r2SCAN": {"cell_angstrom": [10.5, 10.5, 29.0], "elements": "O O Si O O O O O O O Si O O O Si Si O O Si Si O O Si Si O O Si O Si Si O Si Si Si Si Si O Si Si O Si O Si O O O O O Si O O O O O O Si O O O O O O O Si O O Si O O O O O Hf O O Hf O O O O O Hf Hf Hf O Hf O O O O Hf O O O Hf O O Hf Hf O O O O O O O Hf O O O Hf Hf Hf O O O O O O O O Hf O O O Hf Hf Hf O Hf O Hf O O Hf O O O O Hf Hf Hf O O O O Tb Ca Tb O O O O O Tb O Ca Tb O O O Tb Tb", "tags": "0101110100101101000010010111110001110000000001010000111101111101111110002112122122111122222122111122112112122111211221212211211212222112112212211111111111111111111", "positions_angstrom": [[8.918, 8.432, 8.368], [2.95, 0.353, 12.161], [9.775, 1.052, 7.134], [7.146, 10.004, 10.614], [9.48, 8.958, 10.821], [5.178, 1.077, 11.013], [4.837, 8.443, 7.966], [7.64, 5.901, 14.002], [6.283, 1.078, 8.582], [0.777, 1.049, 6.547], [4.794, 8.963, 14.014], [5.702, 6.305, 5.537], [1.356, 10.023, 9.514], [4.97, 6.571, 9.955], [7.134, 6.383, 6.41], [8.194, 9.426, 11.706], [3.78, 4.45, 5.282], [2.109, 9.531, 5.422], [1.842, 8.138, 6.263], [5.511, 2.351, 7.936], [7.722, 8.179, 12.589], [2.535, 3.349, 7.236], [4.111, 5.93, 5.933], [7.992, 3.715, 10.407], [6.579, 3.515, 7.713], [6.002, 7.988, 14.463], [0.682, 0.92, 9.768], [2.513, 6.661, 11.486], [6.81, 7.096, 13.366], [9.323, 7.654, 9.753], [4.159, 5.885, 7.557], [8.142, 3.76, 7.435], [2.794, 3.078, 8.805], [0.378, 1.799, 15.45], [2.614, 5.139, 10.936], [10.3, 0.416, 12.672], [8.94, 2.442, 6.834], [2.239, 0.499, 6.12], [9.228, 8.556, 6.777], [8.087, 7.658, 6.008], [5.133, 6.892, 8.4], [8.111, 5.044, 6.41], [3.501, 2.99, 5.971], [4.367, 2.756, 9.005], [4.866, 2.257, 6.462], [0.19, 1.164, 11.294], [2.849, 6.98, 5.614], [5.69, 6.392, 12.413], [3.508, 9.333, 8.295], [3.264, 0.193, 7.401], [6.653, 6.576, 7.952], [2.259, 8.384, 7.832], [8.399, 6.591, 10.476], [0.325, 7.045, 9.981], [0.324, 1.399, 13.863], [4.236, 10.297, 11.37], [0.204, 7.961, 6.32], [2.485, 4.569, 9.441], [7.587, 2.139, 10.502], [1.73, 2.251, 19.132], [5.015, 9.313, 12.404], [1.072, 3.219, 15.645], [8.663, 4.085, 8.946], [6.589, 0.956, 10.177], [3.772, 9.525, 9.964], [6.57, 4.486, 10.625], [5.459, 5.515, 11.086], [1.826, 2.069, 9.556], [9.024, 3.918, 11.583], [9.102, 10.183, 6.525], [2.8, 1.732, 5.189], [9.939, 0.973, 8.754], [10.829, 7.744, 23.201], [5.977, 2.352, 18.811], [9.087, 2.497, 19.108], [7.329, 2.496, 23.203], [3.542, 3.975, 14.214], [2.082, 3.789, 23.575], [3.829, 1.021, 21.814], [3.74, 4.722, 17.841], [10.827, 8.995, 21.617], [3.829, 2.495, 23.201], [2.223, 0.734, 17.884], [10.69, 8.929, 19.549], [9.056, 10.262, 19.942], [4.303, 3.84, 16.0], [9.079, 1.35, 23.628], [3.829, 6.272, 21.816], [7.33, 6.271, 21.815], [9.077, 9.039, 23.575], [9.079, 5.158, 22.102], [9.544, 1.443, 16.282], [10.83, 6.273, 21.812], [2.078, 1.348, 23.626], [9.049, 0.795, 18.065], [2.017, 5.867, 16.026], [0.612, 9.525, 12.881], [9.043, 6.324, 18.317], [3.829, 7.745, 23.202], [5.578, 1.349, 23.627], [2.106, 9.915, 19.88], [0.522, 7.336, 18.371], [10.828, 1.022, 21.815], [10.792, 10.277, 18.05], [1.544, 0.747, 16.007], [5.58, 6.599, 23.627], [2.073, 5.997, 18.004], [7.328, 8.994, 21.619], [10.828, 3.746, 21.621], [3.42, 7.382, 18.444], [7.258, 8.898, 19.44], [7.458, 4.763, 15.673], [7.33, 7.744, 23.202], [9.108, 4.962, 19.968], [0.479, 5.937, 13.847], [5.575, 3.789, 23.576], [9.075, 3.791, 23.577], [5.465, 5.484, 15.975], [7.329, 1.022, 21.815], [7.386, 7.473, 17.962], [9.081, 6.598, 23.628], [5.579, -0.092, 22.102], [9.01, 7.78, 19.798], [3.878, 10.126, 17.852], [3.829, 3.745, 21.617], [10.821, 3.672, 19.502], [7.284, 3.614, 19.477], [2.078, -0.091, 22.1], [5.637, 4.81, 19.949], [5.579, 5.159, 22.103], [5.578, 9.039, 23.576], [9.077, -0.09, 22.102], [7.328, 3.744, 21.619], [5.6, 10.231, 20.015], [4.031, 8.994, 19.539], [2.077, 9.039, 23.573], [7.352, -0.177, 17.818], [9.02, 3.787, 15.074], [3.829, 8.993, 21.618], [10.829, 2.495, 23.203], [10.558, 4.981, 15.545], [2.078, 5.159, 22.103], [2.078, 6.598, 23.627], [3.682, 2.139, 17.214], [6.059, 2.91, 15.852], [7.465, 4.797, 17.863], [3.943, 3.235, 19.39], [3.025, 2.663, 12.451], [5.495, 6.242, 18.157], [1.958, 4.927, 19.902], [3.371, 8.15, 14.074], [4.674, 10.287, 14.941], [1.602, 4.347, 11.908], [9.04, 6.108, 16.296], [2.688, 6.028, 13.833], [4.117, 4.612, 11.443], [2.258, 10.081, 14.282], [5.542, 0.882, 16.829], [8.706, 0.113, 12.698], [5.614, 7.754, 19.756], [10.735, 4.783, 17.838], [1.486, 8.608, 11.039], [10.058, 5.66, 11.826]]}, "notes_on_the_results": {"known_limit": "Where our DFT code holds a lanthanide's 4f shell in the core, it uses pslibrary's PAW files with an added f projector. That projector was set by agreement with VASP, so a repeat in VASP isn't wholly independent. "}, "run_times": ["melt and quench of 2 cells with the learned potential PET-MAD, 64 runs (163 atoms): 2,043 to 5,479 s each on 4 vCPUs (AMD EPYC, Intel Xeon).", "r²SCAN relaxation in our DFT code, 127 runs (163 atoms): 131 to 1,026 s each on 16 vCPUs (AMD EPYC, Intel Xeon).", "HSE06 single point in our DFT code, 4 runs (163 atoms): 568 to 912 s each on 16 vCPUs (AMD EPYC, Intel Xeon)."]}